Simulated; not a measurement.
{"formula": "Tb5Sb3", "space_group": "P6_3/mcm", "property": "surface energy and work function", "of": {"face": "(0 0 0 1)", "terminations": ["Tb3Sb3, with 2 Tb at 1.57 Å beneath it as cut", "2 Tb, with Tb3Sb3 at 1.57 Å beneath it as cut"]}, "method": {"name": "r²SCAN+rVV10 on a slab", "program": "our DFT code", "known_error": "In our r²SCAN tests on four faces of Fe and Ni, work functions were 0.25 to 1.0 eV too low, and Fe's mean surface energy matched measurement; other magnets' are untested."}, "notes": ["The slab was started in the crystal's magnetic order, and no other was tried at the face.", "The surface stress is rough: in our test on one face of a metal, it went from 0.8 to 1.9 N/m with the mesh and the thickness.", "The cut breaks 20.1 Tb–Tb (3.14 to 3.85 Å) and 17.2 Tb–Sb (3.19 to 3.37 Å) bonds per nm², for the two new faces together.", "The slab's two sides differ, so its energy and stress are their means, and any pair of numbers is in the order of the terminations.", "The slab is bare and stoichiometric. A learned potential (PET-OMat) chose its cut and starting positions, from which r²SCAN+rVV10 relaxed it, with its middle held. A reconstruction may have been missed, and no other thickness was tried.", "The values leave out spin–orbit coupling.", "The remaining notes are on the crystal's structure and ground state.", "Tb is calculated as trivalent, with its 4f electrons held in the core, so their moment and levels are left out. Its PAW file is pslibrary's, regenerated with an added f projector that was set by agreement with VASP.", "The ground state's values with spin–orbit coupling are our DFT code's without it, plus the changes that VASP finds in r²SCAN, since our DFT code can't add it with our PAW files that hold 4f electrons in the core."], "caution": "The crystal's structure or ground state is in some doubt; see the notes after the results.", "structure": {"cell": {"a": 8.967, "c": 6.272}, "sites": [["Tb", "4d", "1/3", "2/3", 0], ["Tb", "6g", 0.2483, 0, 0.25], ["Sb", "6g", 0.6128, 0, 0.25]], "relaxed_in": "r²SCAN+rVV10", "starting_structure": "a calculated one from the Materials Project", "slab": {"atoms": 32, "thickness_A": 12.5, "surface_cell": {"a": 8.97, "b": 8.97, "gamma": 120.0}}}, "values": {"mean_surface_energy_J_per_m2": 1.13, "work_function_eV": [3.65, 2.9], "mean_tensile_surface_stress_averaged_over_directions_N_per_m": 1.1, "outer_atoms_move_out_from_slab_middle_A": [{"Tb": -0.14, "Sb": 0.03}, {"Tb": 0.0}]}, "ground_state": {"method": "r²SCAN+rVV10", "program": "our DFT code", "energy_above_hull_meV_per_atom": 0, "magnetic_order_without_4f_moments": "antiferromagnetic", "kind_of_order_is_decided_in_this_method": false}, "notes_on_the_results": {"notes": ["Another cut of this face gives 1.15 J/m².", "The remaining notes are on the crystal's structure and ground state.", "Learned potentials relaxed some other structures of this formula and put them higher, and DFT didn't calculate them, so one may still be lower.", "The magnetic order is undecided, since the lowest states are too close to rank with confidence. DFT often gives a metal weak moments, outside its 4f shells, that the real one lacks, so this one's may not be real. In the real crystal, ordered 4f spins can induce such weak moments, and set their order."]}, "run_times": {"this_property": ["The learned potential PET-OMat, first guess at the structure, which DFT may not use (16 atoms): 8 s on 4 vCPUs (Intel Xeon).", "The learned potential PET-OMat, screening and relaxations of candidate slabs, 3 runs (at most 96 atoms): from 45 s (1 face) to 2.3 min (11 faces) on 16 vCPUs (AMD EPYC), summing to 4.2 min.", "Our DFT code, r²SCAN+rVV10 relaxation in a fixed cell, 5 runs (spin-polarised, cell with vacuum): from 2.4 min (32 atoms, 30 k-points, 4 steps) to 91 min (48 atoms, 20 k-points, 6 steps) on 16 vCPUs, summing to 2.2 h.", "Our DFT code, r²SCAN+rVV10 single point, 8 runs (spin-polarised): from 3.7 min (16 atoms, 539 k-points) to 25 min (48 atoms, 35 k-points, cell with vacuum) on 16 vCPUs, summing to 90 min.", "Together these used 60 vCPU-hours.", "These runs were for 5 cuts of its faces together."]}}